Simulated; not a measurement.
{"property": "core-level binding energies and their shifts (XPS)", "surface": "bare Si(111), with adatoms and rest atoms (2×2)", "species": "EtSH (ethanethiol), adsorbed whole. Its S is bonded to 1 Si of the surface.", "structure_from": "r²SCAN+rVV10 in our DFT code relaxed it, after a search with a learned potential. It's the lowest structure found in which the adsorbate stays whole, but the search also met a lower product of a reaction. In that functional it lies at -0.78 eV from the clean slab and the free adsorbate.", "series": ["Core levels after adsorption of EtSH on Si(111), changing how the surface is ended"], "slab": "The slab was cut from the bulk crystal, with 3 bilayers, adatoms on T4 sites and an H-capped back. The lowest bilayer and its H are held. Here its cell has 75 Si, 18 H, 2 C and S in all, on 1.54 nm², which makes 0.65 of the added species per nm². The (2×2) pattern is a model of the real face's larger 7×7 reconstruction.", "definition": "A binding energy is the energy that takes one electron out of that atom's core shell, with the other electrons relaxed and the nuclei held, as in the main line of an X-ray photoelectron spectrum (XPS). It counts from the clean face's vacuum level, with the substrate's own lines held where they are on the clean face, as spectra are aligned in practice. A measured spectrum counts from the sample's Fermi level, and so lies several eV lower, so it's the distances between the lines here, the substrate's included, that compare with one. A shift is this line less the other, so that a positive one is a higher binding energy. Its initial-state part is the change in the depth of the shell's Kohn–Sham level without a hole, and its final-state part is the rest, which is negative where the hole is better screened. Satellites, multiplets and vibrations are left out.", "method": "Plane-wave PAW DFT in VASP 6.6.1, in r²SCAN, HSE06 and PBEsol, all on that one structure, with a cutoff of 450 eV, real-space projectors, Gaussian smearing of 0.05 eV, a shifted 2×2 mesh, and the Coulomb kernel cut off across the vacuum. The PAW files are Si_GW, H, C and S_GW. Each energy is the difference of two self-consistent total energies, with and without the hole (ΔSCF). The hole is spherical and has no spin, and the rest of the core is frozen. The runs have no spin. The electron leaves the slab. Our own classical correction turns the thin slab, with a hole in every cell, into a thick solid with one hole. It treats the hole as a charge in a layered dielectric (after Komsa and Pasquarello, Phys. Rev. Lett. 110, 095505, 2013), whose permittivity is the slab's own answer to a field in r²SCAN. With a hole the bands' fillings are held, with few or no empty bands, so VASP's warnings of too few bands and of their order are expected. The energy is minimised until a step gains under 3 meV, or for at most 16 steps (twice, if those still gain over 30), in PBEsol from the ground state's orbitals, and then in each other functional from the last one's. That aims at the state which grows out of the ground state, though where the hole pulls an empty level down, electrons can drift into it. HSE06 took one point of that mesh, plus r²SCAN's change from there to the whole mesh. Charges are Bader's, from critic2, and count the hole's own. They're only a rough guide to a shift, since a hole makes its atom's basin swell, and the border between two atoms of one element moves easily. So a species' gain of Bader electrons overstates what the hole draws from the slab, most of all where its atom is bonded to the surface. A bond here is a distance within about 0.4 Å of the sum of two covalent radii.", "scale": "The calculation gives only differences, so each functional is made to match one measured line of each element, which no shift depends on: S 2p3/2 at 170.2 eV in H2S gas (as given by Jolly, 1980); C 1s at 290.84 eV in CH4 gas (as given by Wang and Chong, 2025); Si 2p3/2 at 107.1 eV in SiH4 gas (our estimate from the 107.3 eV that Ozaki et al., 2016 give for Si 2p, which we take for the doublet's centre).", "known_errors": "Our lab check was on bare and ended faces of Si, Ge, diamond and SiC, small organic molecules on Si and Ge, and bare III–V faces. r²SCAN missed 31 measured shifts between two lines of one element in one sample by 0.12 eV on average, or 25% of their mean size (HSE06 by 0.12 eV and PBEsol by 0.14 eV), and by 0.6 at most, and had the right sign in 24 of the 25 of 0.2 eV or more. It missed 6 distances between lines of unlike elements by 0.17 eV on average, or 0.06% (HSE06 by 0.16 eV and PBEsol by 0.24 eV), and by 0.3 at most. In a change of those from one species or surface to another it missed by 0.23 eV, or 25% of the changes' mean size. That met our own marks. It had no case like this one, with such a species on this sort of substrate, so these values' errors may be larger. On the molecules by which we chose the PAW files, r²SCAN's shifts differed on average from those of all-electron PySCF, whose whole core relaxes, by 0.29 eV for S (6%; 6 molecules; 0.05 eV in the final-state part alone), 0.05 eV for C (1%; 10 molecules; 0.03 eV in the final-state part alone) and 0.18 eV for Si (7%; 6 molecules; 0.11 eV in the final-state part alone). In tests on a few insulators and semiconductors, a line moved by 0.03 eV on average and 0.16 at most with the holes twice as far apart, at the same coverage (21 holes, in PBEsol); by 0.03 eV on average and 0.10 at most with a thicker slab (9 holes, in PBEsol); by 0.01 eV on average and 0.08 at most with a finer k-mesh (15 holes, in PBEsol); by 0.03 eV on average and 0.13 at most with a cutoff of 600 eV and exact projectors (9 holes, in r²SCAN). No shift of a surface species from a free molecule was checked against measurements, and such a one also has the error of the face's vacuum level. The lines are for this coverage, and include the field of the species in the other cells. In three PBEsol tests outside metals, a quarter of the coverage moved a line by 0.14 to 0.37 eV, or 14 to 27% of the species' change to the vacuum level. A line also depends on its structure: bonds 0.02 Å shorter moved one molecule's Hf 4f by 0.22 eV.", "substrate": {"about": "Its own lines are of a hole on one atom near the clean slab's middle, which is only 4 Å under its outermost atoms, moved by their initial-state shifts to the mean of that element's atoms there.", "binding_energy_eV": {"Si 2p3/2": {"r²SCAN": 104.08, "HSE06": 104.1, "PBEsol": 104.23}}, "electronic_permittivity_in_the_slab's_middle_in_r²SCAN": 15.6, "change_of_the_vacuum_level_from_the_clean_face's_in_r²SCAN_eV": -0.93}, "lines": [{"line": "S 2p3/2", "atom": "S1", "which_is": "S in EtSH, bonded to H and C, and to Si of the surface", "atoms_like_it_with_itself": 1, "bond_lengths_ang": {"H": [1.35], "C": [1.84], "surface Si": [2.49]}, "height_over_the_clean_face's_outermost_heavy_atom_ang": 2.5, "doubt": "Its energy was slow to settle, probably as electrons drifted into a level that the hole pulls down. So every functional's value may include some or all of that transfer, and a measured line may be split, or lie higher. ", "binding_energy_eV": {"r²SCAN": 169.45, "HSE06": 169.46, "PBEsol": 169.36}, "shifts": [{"from": "free EtSH's S bonded to H and C", "eV": {"r²SCAN": 0.28, "HSE06": 0.27, "PBEsol": 0.14}, "initial-state_part_in_r²SCAN_eV": 2.82, "final-state_part_in_r²SCAN_eV": -2.54}], "in_r²SCAN": {"bader_charge_without_and_with_the_hole_e": [-0.04, -0.1], "species'_gain_of_bader_electrons_with_the_hole": 0.32, "correction_for_the_hole's_images_already_included_eV": 2.19}}, {"line": "C 1s", "atom": "C2", "which_is": "C in EtSH, bonded to 2 H, C and S", "atoms_like_it_with_itself": 1, "bond_lengths_ang": {"H": [1.09, 1.09], "C": [1.52], "S": [1.84]}, "height_over_the_clean_face's_outermost_heavy_atom_ang": 2.5, "doubt": "Its energy was slow to settle, probably as electrons drifted into a level that the hole pulls down. So every functional's value may include some or all of that transfer, and a measured line may be split, or lie higher. ", "binding_energy_eV": {"r²SCAN": 291.07, "HSE06": 291.12, "PBEsol": 291.01}, "shifts": [{"from": "free EtSH's C bonded to 2 H, C and S", "eV": {"r²SCAN": -0.46, "HSE06": -0.43, "PBEsol": -0.58}, "initial-state_part_in_r²SCAN_eV": 1.58, "final-state_part_in_r²SCAN_eV": -2.04}], "in_r²SCAN": {"bader_charge_without_and_with_the_hole_e": [-0.12, -1.07], "species'_gain_of_bader_electrons_with_the_hole": 0.31, "correction_for_the_hole's_images_already_included_eV": 2.23}}, {"line": "C 1s", "atom": "C3", "which_is": "C in EtSH, bonded to 3 H and C", "atoms_like_it_with_itself": 1, "bond_lengths_ang": {"H": [1.09, 1.09, 1.09], "C": [1.52]}, "height_over_the_clean_face's_outermost_heavy_atom_ang": 2.6, "binding_energy_eV": {"r²SCAN": 290.52, "HSE06": 290.49, "PBEsol": 290.44}, "shifts": [{"from": "free EtSH's C bonded to 3 H and C", "eV": {"r²SCAN": -0.38, "HSE06": -0.42, "PBEsol": -0.48}, "initial-state_part_in_r²SCAN_eV": 1.22, "final-state_part_in_r²SCAN_eV": -1.6}], "in_r²SCAN": {"bader_charge_without_and_with_the_hole_e": [-0.01, -1.11], "species'_gain_of_bader_electrons_with_the_hole": 0.16, "correction_for_the_hole's_images_already_included_eV": 2.37}}, {"line": "Si 2p3/2", "atom": "Si4", "which_is": "surface Si bonded to 4 Si, and to S of the species", "atoms_like_it_with_itself": 1, "bond_lengths_ang": {"Si": [2.44, 2.44, 2.44, 2.48], "species S": [2.49]}, "height_over_the_clean_face's_outermost_heavy_atom_ang": 0.0, "binding_energy_eV": {"r²SCAN": 104.96, "HSE06": 105.07, "PBEsol": 105.01}, "shifts": [{"from": "the substrate's own line", "eV": {"r²SCAN": 0.88, "HSE06": 0.97, "PBEsol": 0.78}, "initial-state_part_in_r²SCAN_eV": 1.03, "final-state_part_in_r²SCAN_eV": -0.15}], "in_r²SCAN": {"bader_charge_without_and_with_the_hole_e": [0.14, -0.64], "correction_for_the_hole's_images_already_included_eV": 1.81}}], "agreement_of_the_functionals": {"shifts_whose_sign_they_agree_on": 4, "shifts_whose_sign_they_disagree_on": 0, "their_mean_span": "0.14 eV, or 28% of the shifts' mean size"}, "clean_face's_top_atoms'_binding_energies_in_r²SCAN_eV": ["Si bonded to 4 Si, 0.0 Å deep: 104.58", "Si bonded to 3 Si, 0.7 Å deep: 103.16", "Si bonded to 4 Si, 1.3 Å deep: 104.15", "Si bonded to 4 Si, 1.8 Å deep: 104.14"], "structure": {"about": "In Å, with z along the outward normal. The atoms with lines are numbered, and the rest of the species and the slab's nearest atoms follow.", "cell_ang": [[13.315, 0.0, 0.0], [-6.657, 11.531, 0.0], [0.0, 0.0, 24.0]], "atoms": ["S1 0.00 0.00 0.00", "C2 -0.94 -1.58 0.01", "C3 -2.43 -1.26 0.06", "Si4 0.11 0.26 -2.47", "H -2.98 -2.20 0.01", "H -2.70 -0.74 0.97", "H -2.73 -0.66 -0.80", "H -0.61 -2.13 0.90", "H -0.68 -2.14 -0.89", "H 1.24 -0.51 0.06", "Si -1.95 0.26 -3.77", "Si 1.15 -1.53 -3.77", "Si 1.15 2.06 -3.76", "Si 0.12 0.27 -4.95", "Si -2.10 -3.59 -3.22"]}, "run_times": ["the ground state of a slab in VASP, in PBEsol and then r²SCAN, with its answer to a field (96 atoms): 732 s on 16 vCPUs (Intel Xeon).", "the ground state of a slab in VASP, in PBEsol and then r²SCAN and then HSE06 (96 atoms): 956 s on 16 vCPUs (AMD EPYC).", "a core hole of a slab in VASP, in PBEsol and then r²SCAN, 4 runs (96 atoms): 399 to 688 s each on 16 vCPUs (AMD EPYC, Intel Xeon).", "a core hole of a slab in VASP, in PBEsol and then r²SCAN and then HSE06, 4 runs (96 atoms): 581 to 1,170 s each on 16 vCPUs (AMD EPYC, Intel Xeon)."]}